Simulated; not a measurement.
{"film": "amorphous In–Ga–Zn oxide (In:Ga:Zn = 10:1:1)", "defect": "an added water molecule", "series": "Water molecules in amorphous In–Ga–Zn oxide (In:Ga:Zn = 10:1:1), from site to site", "method": "Plane-wave PAW DFT in our DFT code, at the one k-point (¼, ¼, ¼) and at the film's own fixed lattice. r²SCAN found the structures, with the middle of a smooth cutoff at 330 eV in the searches and then at 540 eV. HSE06, DD-PBE0 and HISS are single points at those structures, at 510 eV. DD-PBE0 has 1/ε∞ = 0.25 of exact exchange, by the film's calculated ε∞, and HISS is a double range-separated hybrid. An even number of electrons was relaxed without spin, and then tested for a lower magnetic state in r²SCAN, but not in the hybrids. \"HSE06, relaxed\" is no single point, but has each structure converged again in HSE06. At each charge DFT relaxed starting structures about the site. Where a first round of those gave a form of the wanted sort, with an even number of electrons, a learned potential proposed more. The lowest form of that sort was taken, which needn't be the lowest in the cell. Where hops were searched, it then settled, step by step, into any lower minimum that it reaches with its charge kept, either over less than 0.2 eV or, if that minimum is no hop away, by a way no higher than its lowest hop. The film wasn't annealed about it. Only the neutral molecule was searched, whole or split into two hydroxyls. For those, each H in turn was also tried on every O within 6 Å of the chosen one, so they needn't be neighbours. The first starts lay within about 3.5 Å of the chosen O, and were followed wherever they relaxed to. No dispersion correction was added, which would lower a molecule's energy in the film. Its turning and rattling are treated as harmonic vibrations, which is crude in a wide void. A formation energy counts from the free molecule at rest. The edges are from a 2×2×2 mesh through Γ. Electrons that spread over more than a quarter of the atoms are the band's, and give no value. Atoms' charges and spins, lengths and harmonic wavenumbers are r²SCAN's, the last with all but the defect's own atoms held. A free energy adds the ideal gases, those atoms' modes and an O₂'s spin states, less the chosen O's three modes for each O of the film that those atoms include or replace, and no other change in the film's vibrations or edges. To see whether the glass itself had relaxed, each of r²SCAN's forms was undone and relaxed, which can miss a gain. A form one hop away wasn't, and may include one. It's the end of a hop that was recorded, and others may end lower. In, Ga and Zn count as bonded to O, F or N within 2.65, 2.35 and 2.5 Å, and to Cl within 0.35 more. Two anions are bonded within 2.1 Å, or 2.3 with Cl. A metal's count of O leaves out an added O₂. Its bond to O is broken or made if it passes that length by 0.15 Å on both sides. Coordinates are in Å from the middle of the defect's anions, or from the O that has most of a lone hole, as are a form's distances to the chosen site and to other forms. The film's change leaves out any atom that is added or taken out, with its bonds.", "film's_making": "The film is modelled by 7 cubic, periodic and stoichiometric cells of 177 atoms, with no surface and no hydrogen of their own. A learned potential cooled each from a melt, at 30 K/ps from 1,900 to 700 K, at no pressure. Most compositions were cooled more slowly, but those like this one then tend to crystallise. 1 more of this film's cells was dropped for beginning to crystallise. r²SCAN relaxed the cells to zero pressure, though a cube keeps a shear stress of about 1 GPa, and aged them: it put a vacancy (neutral, and +2) or a proton at each O, or a hydride beside each metal atom, relaxed, undid that and relaxed again, and kept any form that was over 0.04 eV lower with no O–O or metal–metal bond. A wider search can still find lower ones. A sputtered or ALD film isn't made so, and its structure may differ.", "known_errors": "At 30 sites of ten such defects in three compositions, r²SCAN's search was repeated with up to twice the starts and other random shakes. Of their 55 forms, 51 kept their energy within 0.05 eV. The other four differed by 0.3 to 0.5 eV (20 to 35% of r²SCAN's mean gap), two each way, so a search can miss a lower form. In cells four times as large, relaxed again in r²SCAN at the lower cutoff and with no new search, 55 formation energies moved by 0.13 eV, and 39 levels by 0.12 (root mean squares; both about 9% of that gap). Those of charged added O, of two holes and of two trapped electrons moved by up to 0.5. At the same structures, 16 r²SCAN levels differed in VASP by 0.04 eV, and 47 formation energies by 0.08 (root mean squares; 3 and 6% of that gap).", "lab_check": "No energy or level of this defect in an amorphous film was compared with a measurement, so those and their trends with composition are unchecked. In crystals, the enthalpies of making Zn(OH)₂, GaOOH and In(OH)₃ from their metals' oxides and water vapour were compared with measured ones, at 298 K and with r²SCAN's harmonic modes. HSE06's were 20% off (0.14 eV for each H₂O; a root mean square), within our bar of 0.2 eV, DD-PBE0's 19%, HISS's 18% and r²SCAN's 6%. HSE06's changes between metals were off by 97% of the measured changes (0.2 eV), which misses our bar of 50%, mostly as it binds GaOOH's water too weakly. The other hybrids' were about as far off, and r²SCAN's by 25%.", "cell": {"atoms": "In60 Ga6 Zn6 O105", "side_Å": 13.31, "film's_density_g/cm³": 6.57}, "site": "cell 2, site 129, an O that was chosen beside its cell's widest void", "cell's_gap_eV": {"r²SCAN": 1.1, "HSE06": 2.11, "DD-PBE0": 2.8, "HISS": 3.0, "HSE06, relaxed": 2.17}, "charges": [{"charge": "0", "starting_structures": "173", "it_is": "two hydroxyls", "its_anions": [{"atom": "O", "its_metals_(and_how_many_O_each_has)": "In at 2.15 Å (5 O), In at 2.17 Å (6 O)", "Bader_charge_e": -1.32}, {"atom": "O", "its_metals_(and_how_many_O_each_has)": "In at 2.22 Å (5 O), In at 2.23 Å (7 O), In at 2.25 Å (6 O)", "Bader_charge_e": -1.32}], "hydrogen": [{"nearest_O_Å": 0.984, "next_O_Å": 1.66, "between_those_O_Å": 2.57, "nearest_O's_metals": "In at 2.22 Å (5 O), In at 2.23 Å (7 O), In at 2.25 Å (6 O)", "other_H_Å": 4.394, "Bader_charge_e": 0.62}, {"nearest_O_Å": 1.016, "next_O_Å": 1.55, "between_those_O_Å": 2.55, "nearest_O's_metals": "In at 2.15 Å (5 O), In at 2.17 Å (6 O)", "other_H_Å": 4.394, "Bader_charge_e": 0.63}], "from_the_chosen_site_Å": 4.23, "film's_change": {"furthest_move": "O by 0.80 Å", "move_over_0.5_Å": "3 O and 1 In", "bonds_broken": "2 In–O and 2 Zn–O"}, "atoms_within_3.5_Å_xyz": "O 1.13 0.18 0.36; H 0.19 1.42 0.35; In 0.06 -1.16 1.79; O -1.90 -0.36 0.89; In 1.37 -0.77 -1.47; O -0.68 -0.27 -2.13; O -0.34 2.25 0.13; O 0.34 -2.25 -0.13; In -0.85 1.79 -1.93; In -2.25 -1.19 -1.09; H -0.37 -2.88 -0.40; O 1.61 1.20 -2.51; In 2.69 1.15 1.34; O 1.33 0.38 2.93", "its_own_atoms'_wavenumbers_cm⁻¹": [3290, 2711, 1214, 997, 980, 905, 470, 458, 388, 381, 342, 214], "formation_energy_eV": {"r²SCAN": -1.63, "HSE06": -1.44, "DD-PBE0": -1.47, "HISS": -1.85, "HSE06, relaxed": -1.42}, "to_add_for_a_free_energy_eV": {"against": "0.01 bar of H₂O", "100 °C": 0.84}, "lowest_form_of_the_other_sort": {"it_is": "a whole molecule", "its_anions": [{"atom": "O", "its_metals_(and_how_many_O_each_has)": "In at 2.34 Å (6 O), In at 2.61 Å (6 O)", "Bader_charge_e": -1.31}], "hydrogen": [{"nearest_O_Å": 1.023, "next_O_Å": 1.55, "between_those_O_Å": 2.57, "nearest_O's_metals": "In at 2.34 Å (6 O), In at 2.61 Å (6 O)", "other_H_Å": 1.574, "Bader_charge_e": 0.64}, {"nearest_O_Å": 0.989, "next_O_Å": 1.67, "between_those_O_Å": 2.61, "nearest_O's_metals": "In at 2.34 Å (6 O), In at 2.61 Å (6 O)", "other_H_Å": 1.574, "Bader_charge_e": 0.63}], "from_the_chosen_site_Å": 2.7, "film's_change": {"furthest_move": "Zn by 0.41 Å", "bonds_broken": "1 Zn–O"}, "atoms_within_3.5_Å_xyz": "O 0.00 0.00 0.00; H 0.01 0.94 0.30; H 0.96 -0.15 -0.33; In -1.05 -1.11 1.77; O 2.45 -0.20 -0.74; O -0.30 2.58 0.21; In -1.52 -1.28 -1.69; O 0.90 -1.94 1.64; O -1.10 0.66 -2.38; O -0.91 0.78 2.49; O -1.50 -2.40 0.17; Ga -0.67 2.26 -1.58; O 0.39 -2.29 -2.03; In 2.95 -1.25 1.14; In 0.49 -3.40 -0.10", "its_own_atoms'_wavenumbers_cm⁻¹": [3220, 2603, 1678, 1034, 870, 814, 359, 291, 257], "formation_energy_eV": {"r²SCAN": -0.53, "HSE06": -0.18, "DD-PBE0": -0.2, "HISS": -0.26, "HSE06, relaxed": -0.18}, "to_add_for_a_free_energy_eV": {"against": "0.01 bar of H₂O", "100 °C": 0.85}}}], "two_hydroxyls_over_the_whole_molecule_eV": {"r²SCAN": -1.1, "HSE06": -1.26, "DD-PBE0": -1.27, "HISS": -1.59, "HSE06, relaxed": -1.24}, "note_on_the_runs": "A run of rough relaxations has up to four, with the time of all and the steps of the longest.", "run_times": ["rough r²SCAN relaxations of a search, in our DFT code, 47 runs (177 to 180 atoms): 233 to 3,740 s each on 4 vCPUs (AMD EPYC, Intel Xeon).", "relaxations with a learned potential, and not DFT (180 atoms): 8 s on one shared H100.", "r²SCAN relaxation and single point, in our DFT code, 3 runs (177 to 180 atoms): 258 to 578 s each on 8 vCPUs (Intel Xeon).", "single points in HSE06, DD-PBE0, HISS, with the search for lower states, in our DFT code, 2 runs (180 atoms): 46 to 110 s each on one H100.", "HSE06 relaxation and single point, in our DFT code, 2 runs (180 atoms): 26 to 32 s each on one H100.", "r²SCAN force constants by finite differences, in our DFT code, 3 runs (177 to 180 atoms): 209 to 1,748 s each on 8 vCPUs (AMD EPYC, Intel Xeon).", "the molecule H₂O in each method, with its modes, in our DFT code (3 atoms): 188 s on 8 vCPUs (AMD EPYC).", "rough r²SCAN relaxations of a search, in our DFT code (177 atoms): 32 s on 8 vCPUs (AMD EPYC).", "single points in HSE06, DD-PBE0, HISS, with the search for lower states, in our DFT code (177 atoms): 40 s on one H200.", "HSE06 relaxation and single point, in our DFT code (177 atoms): 27 s on one H200.", "single points in r²SCAN, HSE06, DD-PBE0, HISS, with the search for lower states, in our DFT code (177 atoms): 156 s on one H200.", "single points in HSE06, with the search for lower states, in our DFT code (177 atoms): 43 s on one H200."]}